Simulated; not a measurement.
{"layers_of": "NO", "formula": "NO", "series": "Only the coverage changes.", "face": "θ-CuAl₂(101)", "about": "Part of a network of reactions for the thermal atomic layer deposition of CuAl2 on itself. The slab was cut from the crystal at rev-vdW-DF2's lattice (a = 6.044, c = 4.870 Å), and is 6.3 Å thick, with its lowest 42% of atoms held and Al and Cu outermost. In rev-vdW-DF2 its surface energy is 20% above that of the lowest face that was tried, (001), at chemical potentials midway between those of the film's equilibria with its two neighbouring solids. In rev-vdW-DF2's tests of this slab with Cl, CO and an adatom, a finer k-mesh than the energies' moved an energy of adsorption by up to 0.03 eV (2.5%), a wider cell (where the site was the same) by 0.01 eV (1.1%), and more held layers by 0.11 eV (10.4%), where the percentages are of those energies' mean size. By rev-vdW-DF2's static energies this ending would take up more Al even at the film's Al-poor limit, so a lone fragment here binds to a face that would probably be partly covered. The film is taken to be this form of the crystal, though it may grow in another, or be amorphous.", "method": "Plane-wave PAW DFT in our DFT code. rev-vdW-DF2 made the structures and vibrations, from starts that learned potentials proposed, and r²SCAN+rVV10, optB88-vdW and RPBE are single points on those structures. optB88-vdW is close kin to rev-vdW-DF2, so their agreement shows little. RPBE has no dispersion, so it binds large fragments too weakly, to the slab and to each other. A star marks what is adsorbed. Energies are electronic, with no zero-point energy unless they say so. PET-MAD ran with D3 dispersion. The slab is Al48Cu24, with its lowest 30 atoms held, in a cell of 1.41 nm² by 22.5 Å, with a dipole correction. Its k-mesh is 2×2 shifted for structures and 3×3 shifted for energies, which are extrapolated from a Gaussian smearing of 0.2 eV. Each energy had a search for lower electronic states. rev-vdW-DF2's also tested for a magnet, and the other methods have spin only where it found one. Each layer is the lowest that was found with every copy whole and touching the slab, and with no atom of the slab over about 1.8 Å from its site. It has to repeat with the cell, so an order that doesn't fit is missed. Copies may not come within bonding distance, of about 1.25 single bonds, except by metal, Si or B atoms, or as bare P. Nothing here tests a layer against breaking up, or against a compound of the film.", "known_errors": ["Against 9 binding energies of H, O and small molecules on Ru, Rh and Ir, derived from measurements, the mean absolute error was 0.33 eV (29% of the mean size) in rev-vdW-DF2, 0.49 (43%) in r²SCAN+rVV10, 0.33 (29%) in optB88-vdW and 0.29 (25%) in RPBE. In rev-vdW-DF2, all of them were too strong. RPBE's error is mostly that of NH₃ and two alkanes, which it binds too weakly or not at all. In rev-vdW-DF2, 7 differences between them of over 0.2 eV (0.61 on average) were 25% off, and 100% had the right sign. So rev-vdW-DF2 missed our pass mark (0.2 eV and 25%, with differences under 50% off and 85% right in sign). Trends between faces are barely tested. No measured case had a halogen, a precursor or a large ligand, or was on Mo or a compound.", "Against the 7 densest layers seen in vacuum on Ru and Rh, the mean absolute error was 0.10 of a layer (17% of the mean size) in rev-vdW-DF2, 0.14 (23%) in r²SCAN+rVV10, 0.10 (17%) in optB88-vdW and 0.08 (14%) in RPBE. Ours end where one more molecule binds by under 30 kT, partly at assumed temperatures, and Cl's and Br's were 56% and 31% too dense in rev-vdW-DF2, though slow sticking may limit the measured ones. Against 2 measured falls of binding with coverage on Ru, the mean absolute error was 0.18 eV (41% of the mean size) in rev-vdW-DF2, 0.15 (34%) in r²SCAN+rVV10, 0.18 (40%) in optB88-vdW and 0.07 (16%) in RPBE. So rev-vdW-DF2 met our pass mark (20% in the layers, and 0.2 eV and 50% in the falls). No measured case was of a large ligand, or on Mo or a compound.", "For 42 random fragments and faces, a search twice as long from another seed differed by 0.010 eV a copy on average over 216 counts (4% of their mean change with coverage), and 0.24 at worst, where no atom of the slab had moved by over 0.8 Å. Where one had, it was 0.037 eV a copy on average over 69 counts (11% of their mean change with coverage), and 0.23 at worst.", "In 54 random cases with no spin in the narrower cells, VASP's r²SCAN+rVV10 gave the changes in a copy's mean energy with coverage within 0.011 eV of this program's on average (2.4% of their mean size), and 0.05 eV at worst."], "search": "At each count the learned potential PET-MAD began 80 to 96 relaxations, of ordered and random arrangements and of changes to the lowest. Another learned potential also ranked the lowest, with short anneals. DFT relaxed up to 6 of each count, and a lower one may exist.", "reaction": "NO(g) → NO*", "how_to_read": "A further copy's energy is the mean for those added since the row before. Structures have z from the clean slab's highest atom. Only the last listed copy vibrates, with everything else still, and it needn't be a typical one.", "clean_face_in_rev-vdW-DF2": {"sides_Å": [[12.09, 0.0], [-3.02, 11.64]], "repeats_of_its_smallest_cell": 6, "work_function_eV": 4.6, "highest_atoms_Å": "Cu -0.02 5.92 -2.20; Cu 6.03 5.92 -2.20; Cu 3.01 2.04 -2.20; Cu 9.05 2.04 -2.20; Cu 9.05 9.81 -2.20; Cu 3.01 9.81 -2.20; Al 10.03 4.37 -1.84; Al 3.99 4.37 -1.84; Al 0.96 0.49 -1.84; Al 7.01 0.49 -1.84; Al 7.01 8.26 -1.84; Al 0.96 8.26 -1.84; Al 2.02 5.88 -0.70; Al 8.06 5.88 -0.70; Al 5.04 2.00 -0.70; Al 11.09 1.99 -0.70; Al -1.00 9.76 -0.70; Al 5.04 9.76 -0.70; Cu 0.02 4.31 -0.32; Cu 6.06 4.31 -0.31; Cu 3.04 0.43 -0.31; Cu 9.08 0.42 -0.32; Cu 9.08 8.19 -0.32; Cu 3.04 8.19 -0.32; Al 4.68 6.40 0.00; Al -1.36 6.40 0.00; Al 7.71 2.52 0.00; Al 1.66 2.52 0.00; Al 1.66 10.29 0.00; Al 7.71 10.28 0.00"}, "layers": [{"copies": 1, "per_nm²": 0.7, "each_further_copy_eV": {"rev-vdW-DF2": -3.11, "r²SCAN+rVV10": -3.08, "optB88-vdW": -3.24, "RPBE": -2.15, "range": "1.09 eV, 38% of their mean size (0.16 eV without RPBE)", "signs": "agree"}, "in_rev-vdW-DF2": {"copies_by_their_bonds": {"N to 3 Al; O to 1 Al and 1 Cu": 1}, "bonds_to_the_slab_Å": {"N–Al": "1.93 to 2.00", "O–Al": "1.84", "O–Cu": "2.20"}, "mean_bader_charge_e": -2.48, "work_function_eV": 4.62, "largest_move_of_a_slab_atom_Å": 0.68, "the_last_copy's_wavenumbers_cm-1": "249 267 400 460 559 625", "structure_Å": "N 0.11 8.61 -0.17; O 1.31 8.98 0.69"}}, {"copies": 4, "per_nm²": 2.8, "mean_of_all_copies_eV": {"rev-vdW-DF2": -3.07, "r²SCAN+rVV10": -3.06, "optB88-vdW": -3.2, "RPBE": -2.09}, "in_rev-vdW-DF2": {"copies_by_their_bonds": {"N to 3 Al; O to 1 Al": 3, "N to 3 Al; O to 1 Al and 1 Cu": 1}, "bonds_to_the_slab_Å": {"N–Al": "1.90 to 2.02", "O–Al": "1.79 to 1.85", "O–Cu": "2.17"}, "to_the_nearest_other_copy_Å": "3.16 to 3.67", "mean_bader_charge_e": -2.48, "work_function_eV": 4.76, "largest_move_of_a_slab_atom_Å": 0.83, "the_last_copy_is_bonded": "N to 3 Al; O to 1 Al", "the_last_copy's_wavenumbers_cm-1": "201 275 389 443 534 696", "structure_Å": "N 9.15 4.90 -0.11; O 10.39 5.35 0.69; N 3.41 4.87 -0.19; O 3.18 3.79 0.80; N 0.17 0.83 -0.17; O 1.30 1.25 0.74; N 0.05 8.47 -0.13; O 1.18 8.84 0.78"}}, {"copies": 6, "per_nm²": 4.3, "mean_of_all_copies_eV": {"rev-vdW-DF2": -2.93, "r²SCAN+rVV10": -2.99, "optB88-vdW": -3.06, "RPBE": -2.01}, "in_rev-vdW-DF2": {"copies_by_their_bonds": {"N to 3 Al; O to 1 Al and 1 Cu": 3, "N to 3 Al; O to 1 Al": 2, "N to 1 Al and 1 Cu; O to 1 Al": 1}, "bonds_to_the_slab_Å": {"N–Al": "1.87 to 2.04", "N–Cu": "1.88", "O–Al": "1.76 to 1.87", "O–Cu": "2.12 to 2.22"}, "to_the_nearest_other_copy_Å": "2.98 to 3.53", "mean_bader_charge_e": -2.36, "work_function_eV": 4.84, "largest_move_of_a_slab_atom_Å": 1.37, "the_last_copy_is_bonded": "N to 1 Al and 1 Cu; O to 1 Al", "the_last_copy's_wavenumbers_cm-1": "190 237 359 542 578 793", "structure_Å": "N 0.36 0.90 -0.20; O 1.51 1.43 0.65; N 6.24 8.02 0.10; O 7.55 7.44 0.65; N 9.09 4.69 -0.06; O 10.27 5.07 0.76; N 6.41 0.84 -0.28; O 7.39 1.46 0.67; N 2.99 4.80 -0.05; O 4.26 5.16 0.73; N 6.36 10.93 1.14; O 7.65 10.36 1.45"}}, {"copies": 8, "per_nm²": 5.7, "mean_of_all_copies_eV": {"rev-vdW-DF2": -2.83, "r²SCAN+rVV10": -2.89, "optB88-vdW": -2.96, "RPBE": -1.89}, "in_rev-vdW-DF2": {"copies_by_their_bonds": {"N to 3 Al; O to 1 Al and 1 Cu": 5, "N to 2 Al and 1 Cu; O to 1 Al and 1 Cu": 2, "N to 3 Al; O to 1 Al": 1}, "bonds_to_the_slab_Å": {"N–Al": "1.86 to 2.09", "N–Cu": "2.08 to 2.24", "O–Al": "1.83 to 1.92", "O–Cu": "2.06 to 2.22"}, "to_the_nearest_other_copy_Å": "2.64 to 3.88", "mean_bader_charge_e": -2.35, "work_function_eV": 4.82, "largest_move_of_a_slab_atom_Å": 1.16, "the_last_copy_is_bonded": "N to 3 Al; O to 1 Al and 1 Cu", "the_last_copy's_wavenumbers_cm-1": "222 267 362 450 581 714", "structure_Å": "N 6.39 0.81 -0.16; O 7.49 1.39 0.69; N 9.01 4.90 0.00; O 10.21 5.39 0.72; N 3.08 4.76 -0.23; O 4.24 5.18 0.71; N 0.33 1.02 0.02; O 1.53 1.65 0.73; N 0.22 8.54 -0.17; O 1.40 9.16 0.69; N 0.68 5.95 0.96; O 0.76 4.56 1.41; N 9.85 9.63 0.92; O 10.00 8.28 1.49; N 6.11 8.14 0.03; O 7.34 7.64 0.75"}}, {"copies": 10, "per_nm²": 7.1, "mean_of_all_copies_eV": {"rev-vdW-DF2": -2.7, "r²SCAN+rVV10": -2.77, "optB88-vdW": -2.83, "RPBE": -1.82}, "in_rev-vdW-DF2": {"copies_by_their_bonds": {"N to 3 Al; O to 1 Al and 1 Cu": 4, "N to 3 Al; O to 1 Al": 2, "N to 2 Al and 1 Cu; O to 1 Al": 2, "N to 2 Al and 1 Cu; O to 1 Al and 1 Cu": 1, "N to 1 Al and 1 Cu": 1}, "bonds_to_the_slab_Å": {"N–Al": "1.85 to 2.14", "N–Cu": "1.94 to 2.22", "O–Al": "1.77 to 1.96", "O–Cu": "2.07 to 2.22"}, "to_the_nearest_other_copy_Å": "2.63 to 3.06", "mean_bader_charge_e": -2.16, "work_function_eV": 5.28, "largest_move_of_a_slab_atom_Å": 1.62, "the_last_copy_is_bonded": "N to 1 Al and 1 Cu", "the_last_copy's_wavenumbers_cm-1": "76 174 294 302 474 1469", "structure_Å": "N 6.44 0.77 -0.28; O 7.45 1.43 0.66; N 9.03 4.90 -0.02; O 10.23 5.40 0.69; N 3.08 4.70 -0.21; O 4.24 5.09 0.72; N 6.12 8.05 0.17; O 7.40 7.54 0.78; N 6.82 10.81 0.90; O 7.37 11.38 2.20; N -2.14 9.61 0.91; O -1.95 8.30 1.57; N 0.70 5.95 0.97; O 0.76 4.56 1.44; N 0.25 0.95 0.04; O 1.40 1.64 0.78; N 0.28 8.51 -0.21; O 1.40 9.10 0.64; N 1.21 11.71 1.32; O 0.90 11.89 2.48"}}, {"copies": 12, "per_nm²": 8.5, "mean_of_all_copies_eV": {"rev-vdW-DF2": -2.33, "r²SCAN+rVV10": -2.38, "optB88-vdW": -2.43, "RPBE": -1.48}, "in_rev-vdW-DF2": {"copies_by_their_bonds": {"N to 3 Al; O to 1 Al and 1 Cu": 5, "N to 1 Al and 1 Cu": 3, "N to 1 Al and 1 Cu; O to 2 Al": 3, "N to 3 Al; O to 1 Al": 1}, "bonds_to_the_slab_Å": {"N–Al": "1.85 to 2.13", "N–Cu": "1.90 to 1.99", "O–Al": "1.83 to 1.93", "O–Cu": "2.12 to 2.21"}, "to_the_nearest_other_copy_Å": "2.65 to 2.86", "mean_bader_charge_e": -1.87, "work_function_eV": 5.78, "largest_move_of_a_slab_atom_Å": 1.01, "the_last_copy_is_bonded": "N to 3 Al; O to 1 Al", "the_last_copy's_wavenumbers_cm-1": "199 308 362 490 641 812", "structure_Å": "N 7.03 3.94 1.43; O 6.68 4.09 2.57; N 0.61 4.44 1.27; O 0.66 6.02 1.18; N 3.78 8.20 1.16; O 3.88 9.77 1.08; N -2.31 8.16 1.22; O -2.17 9.74 1.17; N 0.97 11.68 1.43; O 0.57 11.83 2.57; N 7.02 11.66 1.41; O 6.62 11.85 2.53; N 6.19 0.80 -0.17; O 7.30 1.41 0.66; N 0.20 0.85 -0.11; O 1.31 1.57 0.72; N 3.11 4.85 -0.17; O 4.24 5.42 0.67; N 9.11 4.82 -0.23; O 10.23 5.37 0.57; N 0.13 8.60 -0.19; O 1.28 9.12 0.60; N 6.20 8.69 -0.31; O 7.28 9.15 0.57"}}], "denser_layers": "With 13 copies DFT's relaxations left no such layer: a copy broke up (3 starts). So the last row is where the search ended, and a real layer may saturate before or after it.", "lower_structures": ["In rev-vdW-DF2, with 1 in the cell, a start in which a copy broke up ended 1.93 eV a cell lower, so that layer is at best metastable.", "In rev-vdW-DF2, with 4 in the cell, a start in which a copy broke up ended 3.22 eV a cell lower, so that layer is at best metastable.", "In rev-vdW-DF2, with 10 in the cell, a start in which a copy broke up ended 19.25 eV a cell lower, so that layer is at best metastable.", "In rev-vdW-DF2, with 12 in the cell, a start in which a copy broke up ended 33.35 eV a cell lower, so that layer is at best metastable."], "doubts": ["Some of these results are doubtful; see the notes after them."], "notes_on_the_results": {"doubts": ["With 4, 6, 8, 10, 12 in the cell, atoms of the slab move by up to 1.6 Å, which the listed structures don't show. So those energies include a lifting of atoms or a rebuilding of the face, which wasn't searched for itself. They can lie several eV a cell above the lowest, so no further copy's energy is listed between such a row and the next."]}, "run_times": ["a search for a fragment's layers with the learned potential PET-MAD (120 atoms): 8,044 s on 16 vCPUs (Intel Xeon).", "anneals by molecular dynamics, and relaxations with a learned potential, and not DFT, 8 runs (74 to 108 atoms): 111 to 156 s each on one shared H100.", "relaxations with a learned potential, and not DFT, 8 runs (74 to 108 atoms): 1 to 6 s each on one shared H100.", "rev-vdW-DF2 relaxation of a slab in our DFT code, 31 runs (72 to 108 atoms): 42 to 1,328 s each on 16 vCPUs (AMD EPYC, Intel Xeon).", "rev-vdW-DF2 single point on a slab in our DFT code, with a search for lower electronic states, 8 runs (72 to 96 atoms): 18 to 685 s each on 16 vCPUs (AMD EPYC, Intel Xeon).", "r²SCAN+rVV10 single point on a slab in our DFT code, with a search for lower electronic states, 7 runs (72 to 96 atoms): 87 to 314 s each on 16 vCPUs (AMD EPYC, Intel Xeon).", "optB88-vdW single point on a slab in our DFT code, with a search for lower electronic states, 7 runs (72 to 96 atoms): 28 to 63 s each on 16 vCPUs (AMD EPYC, Intel Xeon).", "RPBE single point on a slab in our DFT code, with a search for lower electronic states, 7 runs (72 to 96 atoms): 21 to 71 s each on 16 vCPUs (AMD EPYC, Intel Xeon).", "rev-vdW-DF2 force constants of an adsorbate by finite differences in our DFT code, 6 runs (74 to 96 atoms): 120 to 229 s each on 16 vCPUs (AMD EPYC, Intel Xeon)."]}